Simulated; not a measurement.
{"formula": "C12H24Br2CaN6O7", "space_group": "C2", "property": "dielectric response", "method": {"name": "r²SCAN perturbation theory for the field, and r²SCAN+rVV10 finite displacements for the vibrations, at 0 K", "program": "dft", "known_error": "In our tests against measurements, in r²SCAN, electronic permittivities of main-group and closed-shell compounds were typically 4% too high (65 crystals), but no tested crystal was molecular or hydrogen-bonded."}, "notes": ["Harmonic stretches of bonds to H lie several per cent above the real ones.", "The indices and the reflectance, at normal incidence, hold well below the gap and above the vibrations, and the polarisability is by Clausius and Mossotti's relation. A single permittivity is a mean over directions, and the single index and the reflectance follow from the mean electronic permittivity. The principal indices are listed lowest first, and the birefringence is their spread.", "Tensors have x along a and y in the plane of a and b, and a Born tensor is that of the atom at its site's listed position, with a row for each direction of the field. An element's sites are numbered in the structure's order.", "The listed frequencies are harmonic, at Γ and transverse, with each degenerate set given once. Stability away from Γ wasn't calculated.", "The remaining notes are on the crystal's structure and ground state.", "The gap in r²SCAN+rVV10 is typically 20 to 30% too narrow, by our tests."], "caution": "Some of these results are doubtful; see the notes after them.", "structure": {"cell": {"a": 20.806, "b": 5.025, "c": 10.994, "beta": 116.54}, "sites": [["Ca", "2a", 0, 0.0146, 0], ["C", "4c", 0.0744, 0.5194, 0.9181], ["C", "4c", 0.099, 0.39, 0.8201], ["C", "4c", 0.1791, 0.325, 0.8983], ["C", "4c", 0.2107, 0.2025, 0.8143], ["C", "4c", 0.2244, 0.9172, 0.6811], ["C", "4c", 0.2305, 0.7824, 0.2018], ["O", "2b", 0, 0.9662, 0.5], ["O", "4c", 0.0603, 0.7636, 0.9036], ["O", "4c", 0.0727, 0.3703, 0.008], ["O", "4c", 0.0903, 0.9436, 0.226], ["N", "4c", 0.0858, 0.5706, 0.7049], ["N", "4c", 0.1832, 0.9729, 0.7408], ["N", "4c", 0.2229, 0.5986, 0.2864], ["H", "4c", 0.0331, 0.0832, 0.4856], ["H", "4c", 0.0341, 0.6406, 0.6613], ["H", "4c", 0.0685, 0.2072, 0.7794], ["H", "4c", 0.0791, 0.7987, 0.2724], ["H", "4c", 0.0991, 0.0962, 0.2868], ["H", "4c", 0.0934, 0.4761, 0.6292], ["H", "4c", 0.1207, 0.7386, 0.7316], ["H", "4c", 0.1839, 0.1915, 0.9805], ["H", "4c", 0.1832, 0.5956, 0.316], ["H", "4c", 0.1934, 0.9454, 0.1607], ["H", "4c", 0.2083, 0.5067, 0.9456], ["H", "4c", 0.2173, 0.7507, 0.6142], ["Br", "4c", 0.0981, 0.4331, 0.4187]], "relaxed_in": "r²SCAN+rVV10", "starting_structure": "a measured one from the Crystallography Open Database"}, "values": {"static_permittivity": null, "electronic_permittivity": 2.59, "ionic_permittivity": null, "refractive_index": 1.61, "principal_refractive_indices": [1.542, 1.629, 1.655], "birefringence": 0.113, "reflectance_below_the_gap": 0.055, "electronic_polarisability_Å3_per_formula_unit": 42.5, "static_permittivity_tensor": null, "electronic_permittivity_tensor": [[2.64, 0, -0.16], [0, 2.65, 0], [-0.16, 0, 2.48]], "born_charges_e": [{"site": "Ca", "mean": 2.59, "tensor": [[2.75, 0, -0.15], [0, 2.69, 0], [-0.25, 0, 2.32]]}, {"site": "C1", "mean": 1.69, "tensor": [[1.07, -0.23, -1.0], [-0.11, 2.55, -0.64], [-0.73, -0.55, 1.46]]}, {"site": "C2", "mean": 0.2, "tensor": [[-0.05, 0.3, 0.14], [0.24, 0.21, -0.38], [0.21, -0.47, 0.44]]}, {"site": "C3", "mean": 0.13, "tensor": [[0.19, -0.16, 0.14], [0, 0.18, -0.05], [-0.04, 0.06, 0.01]]}, {"site": "C4", "mean": 0.11, "tensor": [[0.09, 0.1, -0.17], [-0.09, 0.18, 0.32], [-0.18, 0.16, 0.05]]}, {"site": "C5", "mean": 0.23, "tensor": [[0.67, 0.25, -0.05], [0.26, 0.03, -0.05], [-0.08, -0.09, 0]]}, {"site": "C6", "mean": -0.05, "tensor": [[0.13, 0.28, -0.3], [-0.07, -0.2, -0.01], [-0.04, -0.12, -0.07]]}, {"site": "O1", "mean": -0.99, "tensor": [[-1.08, 0, -0.05], [0, -0.96, 0], [0.11, 0, -0.92]]}, {"site": "O2", "mean": -1.42, "tensor": [[-1.08, 0.39, 0.3], [0.54, -2.26, -0.04], [0.15, 0.23, -0.93]]}, {"site": "O3", "mean": -1.45, "tensor": [[-1.28, -0.39, 0.52], [-0.54, -1.68, 0.7], [0.63, 0.51, -1.39]]}, {"site": "O4", "mean": -1.18, "tensor": [[-0.9, 0.1, 0.02], [-0.01, -1.46, -0.12], [-0.02, -0.02, -1.17]]}, {"site": "N1", "mean": -0.82, "tensor": [[-0.86, -0.33, 0], [-0.37, -0.8, 0.03], [0.08, 0.01, -0.79]]}, {"site": "N2", "mean": -0.76, "tensor": [[-0.99, -0.32, 0.09], [-0.36, -0.83, 0.01], [0.01, -0.08, -0.46]]}, {"site": "N3", "mean": -0.5, "tensor": [[-1.03, -0.07, 0.36], [0.08, -0.18, -0.05], [0.21, -0.01, -0.3]]}, {"site": "H1", "mean": 0.47, "tensor": [[0.58, 0.21, -0.05], [0.22, 0.44, -0.07], [-0.09, -0.1, 0.38]]}, {"site": "H2", "mean": 0.43, "tensor": [[0.58, 0.04, 0.14], [0.05, 0.35, -0.06], [0.15, -0.02, 0.36]]}, {"site": "H3", "mean": 0.05, "tensor": [[0.07, -0.08, 0.02], [-0.05, 0.06, -0.04], [-0.01, -0.01, 0]]}, {"site": "H4", "mean": 0.54, "tensor": [[0.37, 0.12, -0.01], [0.16, 0.78, -0.3], [-0.04, -0.37, 0.47]]}, {"site": "H5", "mean": 0.6, "tensor": [[0.34, -0.22, -0.15], [-0.17, 0.93, 0.48], [-0.11, 0.46, 0.52]]}, {"site": "H6", "mean": 0.46, "tensor": [[0.38, -0.1, -0.2], [-0.07, 0.22, 0.06], [-0.29, 0.16, 0.76]]}, {"site": "H7", "mean": 0.72, "tensor": [[0.81, 0.7, 0.12], [0.75, 1.14, 0.14], [0.09, 0.14, 0.21]]}, {"site": "H8", "mean": 0.01, "tensor": [[0.03, 0.01, 0.08], [0.02, 0.04, 0.06], [0.09, 0.09, -0.04]]}, {"site": "H9", "mean": 0.52, "tensor": [[0.89, 0.07, -0.22], [0.1, 0.3, 0.01], [-0.21, 0, 0.38]]}, {"site": "H10", "mean": 0.19, "tensor": [[0.2, 0.02, 0.01], [0.06, 0.15, 0.1], [0, 0.07, 0.21]]}, {"site": "H11", "mean": 0.03, "tensor": [[-0.02, -0.01, -0.02], [0, -0.05, -0.02], [-0.02, -0.05, 0.15]]}, {"site": "H12", "mean": 0.17, "tensor": [[0.12, 0.05, 0.07], [0.05, 0.18, -0.04], [0.09, 0, 0.21]]}, {"site": "Br", "mean": -1.16, "tensor": [[-1.16, -0.1, 0.27], [-0.08, -1.14, -0.03], [0.23, 0.04, -1.17]]}], "infrared_active_frequencies_cm-1": [26, 49, 50, 58, 59, 62, 62, 66, 69, 74, 77, 93, 97, 101, 106, 113, 120, 127, 133, 136, 140, 141, 144, 169, 169, 173, 177, 192, 196, 199, 203, 204, 232, 281, 285, 285, 302, 305, 341, 341, 347, 374, 381, 383, 419, 421, 435, 435, 447, 458, 494, 495, 545, 549, 594, 594, 623, 624, 637, 641, 666, 668, 679, 680, 722, 722, 737, 739, 799, 800, 819, 819, 842, 846, 865, 866, 926, 927, 947, 951, 953, 953, 1009, 1010, 1089, 1092, 1094, 1095, 1106, 1107, 1131, 1133, 1157, 1159, 1220, 1223, 1254, 1256, 1277, 1277, 1305, 1312, 1334, 1335, 1357, 1361, 1372, 1372, 1427, 1433, 1442, 1451, 1460, 1461, 1514, 1516, 1544, 1551, 1587, 1589, 1607, 1612, 1624, 1632, 1636, 1641, 1656, 1669, 1678, 2645, 2648, 3041, 3042, 3064, 3064, 3100, 3102, 3232, 3233, 3260, 3263, 3269, 3269, 3401, 3403, 3450, 3453, 3509, 3511, 3546, 3548, 3599, 3680], "permittivity_that_each_adds": null, "other_optical_frequencies_cm-1": [], "highest_polar_longitudinal_frequency_cm-1": 3683}, "ground_state": {"method": "r²SCAN+rVV10", "program": "dft", "energy_above_hull_meV_per_atom": 126, "magnetic_order": "none"}, "notes_on_the_results": {"notes": ["The static permittivity is too unsure to count as a result. A polar vibration, at 26 cm⁻¹, is too near zero to tell whether the crystal would distort, since for such a vibration a real frequency under 42 cm⁻¹ can't be told from an imaginary one. As calculated, the static permittivity would be 5.40 along b, and from 4.32 to 4.93 in the plane of a and c, with a mean of 4.89. The polar vibrations' mean frequency, weighted by what each adds and taken over inverse squares, is only roughly 61 cm⁻¹.", "The lowest optical vibration's kinetic energy is 41% O, 23% C, 16% Br and 10% N, and the highest one's 92% H."]}, "run_times": {"this_property": ["r²SCAN+rVV10 finite-difference Γ-point phonons with their ground state (52 atoms, 20 k-points): 18 min on 16 vCPUs (Intel Xeon).", "r²SCAN DFPT permittivity and Born charges with their ground state (52 atoms, 20 k-points, further k-points of its own for the field's response): 57 s on 16 vCPUs (Intel Xeon).", "Together these used 5.1 vCPU-hours."]}}